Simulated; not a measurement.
{"formula": "Ca3PtZn2", "space_group": "Pnma", "property": "Bader charges", "method": {"name": "r²SCAN, with Bader's analysis of the density", "program": "our DFT code", "known_error": "In our tests on over 100 crystals, our DFT code's and VASP's mean charges of an element differed by 0.01 e in the median, and by about 0.3 e at most, in perchlorates, where our DFT code's match a calculation with all the electrons."}, "notes": ["Sites are numbered by element in the order of the structure's list, and are given only where an element's atoms differ by 0.05 e or more.", "A Bader charge is not an oxidation state: in a salt it's usually smaller, and in an alloy it also counts how the atoms share the space.", "Our own script averages the atoms' charges, and gives any maximum of the density on a bond between two like atoms of a non-metal or metalloid to those atoms.", "Electrons between the atoms, as in an electride, count as an atom's unless the density has a maximum there.", "The values leave out spin–orbit coupling."], "values": {"mean_charges_e": {"Ca": 1.32, "Pt": -1.89, "Zn": -1.04}, "charges_of_unlike_sites_e": {"Zn1": -1.34, "Zn2": -0.74}, "mean_basin_volumes_Å3": {"Ca": 16.6, "Pt": 34.5, "Zn": 35.4}}, "structure": {"cell": {"a": 12.025, "b": 4.287, "c": 12.039}, "sites": [["Ca", "4c", 0.0535, 0.25, 0.1255], ["Ca", "4c", 0.2215, 0.25, 0.7945], ["Ca", "4c", 0.3856, 0.25, 0.0515], ["Pt", "4c", 0.1237, 0.25, 0.3695], ["Zn", "4c", 0.2988, 0.25, 0.4923], ["Zn", "4c", 0.4785, 0.25, 0.8107]], "relaxed_in": "r²SCAN", "starting_structure": "a calculated one from the Alexandria database"}, "ground_state": {"method": "r²SCAN", "program": "our DFT code", "energy_above_hull_meV_per_atom": 30, "magnetic_order": "none"}, "run_times": {"this_property": ["Our DFT code, r²SCAN single point with Bader charges (24 atoms, 144 k-points): 62 s on 16 vCPUs (Intel Xeon)."]}}